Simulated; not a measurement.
{"formula": "Y6TcO12", "space_group": "R-3", "property": "orbital make-up of the electronic states", "method": {"name": "r²SCAN, with Löwdin's projections of the states", "program": "our DFT code", "known_error": "In our tests on 61 crystals, our DFT code and VASP agreed within 0.05 eV on a centre and 1 point on a share nine times in ten, but another choice of orbitals often changes a share by 10 to 60% of itself, and typically moves a centre by 0.1 eV, or by 0.3 for an early metal's d and 0.7 for a metal's p."}, "notes": ["Our DFT code projects the states on free atoms' orbitals, made orthogonal by Löwdin's method, and our own script averages over energy, so counts and shares are approximate.", "A shell's centre is the mean energy of the middle 80% of its filled states, over all its element's atoms, and its marks are the means around their 10% and 90% points. Its count includes its share of the bonds, so a formally empty shell has one too.", "What a shell has below the lowest energy that is counted, as in the 2s bands of N, O and F, is left out, so its count can be short.", "Energies are from the valence-band top, and states are counted down to −12 eV. A shell may have gaps between its marks, so its centre is a mean and needn't be a level. Weight in a distant band can pull a mark far out, and the centre too.", "The shares of the highest filled and the lowest empty state are means over any states that are degenerate with them. Those within 0.3 eV can differ, since a flatter band nearby can outweigh that state.", "The rest of the states lies in shells that aren't named, such as most elements' outer s, or in no orbital, as between the atoms. Most metals' empty p shells aren't projected on, so their neighbours' counts and shares take in part of that weight.", "The d shell of Y is wide enough to take in part of the neighbours' states, so its weight in the filled states can be too high.", "The remaining notes are on the crystal's structure and ground state.", "r²SCAN can choose the wrong magnetic order, or give one to a crystal that really has none."], "caution": "The crystal's structure or ground state is in some doubt; see the notes after the results.", "structure": {"cell": {"a": 9.744, "c": 9.316}, "sites": [["Y", "18f", 0.0428, 0.2549, 0.6445], ["Tc", "3a", 0, 0, 0], ["O", "18f", 0.0325, 0.2239, 0.4007], ["O", "18f", 0.0392, 0.1839, 0.8893]], "relaxed_in": "r²SCAN", "starting_structure": "a calculated one from the Open Quantum Materials Database"}, "values": {"filled_shells": {"Y 4d": {"electrons_per_atom": 1.2, "centre_eV": -3.28, "lower_mark_eV": -4.8, "upper_mark_eV": -2.0}, "Tc 4d": {"electrons_per_atom": 4.3, "centre_eV": -5.24, "lower_mark_eV": -6.2, "upper_mark_eV": -1.0}, "O 2p": {"electrons_per_atom": 4.9, "centre_eV": -2.85, "lower_mark_eV": -5.0, "upper_mark_eV": -1.5}}, "shares_within_0.3_eV_of_the_valence_band_top_percent": {"Tc 4d": 50, "O 2p": 43, "Y 4d": 4, "the rest": 3}, "shares_within_0.3_eV_of_the_conduction_band_bottom_percent": {"Tc 4d": 55, "O 2p": 38, "Y 4d": 4, "the rest": 3}, "shares_of_the_highest_filled_state_percent": {"Tc 4d": 48, "O 2p": 45, "Y 4d": 4, "the rest": 3}, "shares_of_the_lowest_empty_state_percent": {"Tc 4d": 57, "O 2p": 34, "Y 4d": 6, "the rest": 3}, "other_spins_edge_below_the_valence_band_top_eV": 1.11, "other_spins_edge_above_the_conduction_band_bottom_eV": 0.41, "top_and_bottom_have_opposite_spins": false}, "ground_state": {"method": "r²SCAN", "program": "our DFT code", "energy_above_hull_meV_per_atom": 6, "magnetic_order": "ferromagnetic", "kind_of_order_is_decided_in_this_method": false}, "notes_on_the_results": {"notes": ["The remaining notes are on the crystal's structure and ground state.", "The magnetic order is undecided, since the lowest states are too close to rank with confidence.", "The gap depends on the order: in r²SCAN and on the same k-points, another state, with opposed spins and no net moment, has a gap that is 0.11 eV wider.", "Without a U, the gap in r²SCAN of a compound with moments on an open d shell can be several times too narrow."]}, "run_times": {"this_property": ["Our DFT code, r²SCAN single point with density of states (19 atoms, 5×5×5 k-mesh, 9×9×9 k-mesh for the density of states, spin-polarised): 60 s on 16 vCPUs (Intel Xeon)."]}}